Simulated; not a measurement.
{"formula": "GaAlSb2", "space_group": "R3m", "property": "refractive index and optical absorption", "method": {"name": "r²SCAN+rVV10 by independent particles, moved to HSE06's gap, without excitons, local fields, phonons or spin–orbit coupling", "program": "dft", "known_error": "In our tests on 54 crystals with direct gaps over 1.2 eV, it missed the refractive index measured below the gap by 3% on average, while Abbe numbers were about a quarter too high, and absorption near the edge was often only half the measured."}, "notes": ["The onsets share the error of HSE06's gap. In our tests on 150 semiconductors to which it gave 1 to 4 eV, HSE06 missed the measured gap by 0.3 eV on average, and was up to about 1 eV too narrow in ionic ones.", "The remaining notes are on the crystal's structure and ground state.", "Without spin–orbit coupling, a narrow gap in r²SCAN+rVV10 of a compound of Sb, Te, Hg or Tl can be too wide as well as too narrow.", "With spin–orbit coupling a gap in r²SCAN+rVV10 is usually too narrow, so it needn't be nearer the real one than the gap without."], "caution": "Some of these results are doubtful; see the notes after them.", "values": {"refractive_index_at_long_wavelengths": 3.41, "electronic_permittivity": 11.6, "refractive_index_at_589_nm": 4.16, "refractive_index_at_589_nm_by_polarisation": {"across c": 4.16, "along c": 4.17}, "birefringence_at_long_wavelengths": 0.023, "birefringence_at_589_nm": 0.016, "abbe_number": null, "onset_of_direct_absorption_at_1_per_μm_eV": 1.13, "onset_above_band_gap_eV": 0.08, "onset_of_direct_absorption_at_10_per_μm_eV": 2.35, "direct_absorption_at_589_nm_per_μm": 4.8, "efficiency_of_an_ideal_solar_cell_0.5_μm_thick_by_direct_absorption_percent": 28.3}, "structure": {"cell": {"a": 4.337, "c": 21.236}, "sites": [["Ga", "3a", 0, 0, 0], ["Al", "3a", 0, 0, 0.4997], ["Sb", "3a", 0, 0, 0.1246], ["Sb", "3a", 0, 0, 0.6253]], "relaxed_in": "r²SCAN+rVV10", "starting_structure": "a calculated one from the Materials Project"}, "ground_state": {"method": "r²SCAN+rVV10", "program": "dft", "energy_above_hull_meV_per_atom": 3, "magnetic_order": "none"}, "notes_on_the_results": {"notes": ["Every transition is moved up by 0.35 eV, which makes the least direct gap 1.05 eV, as in HSE06. That is also its band gap.", "The transition across r²SCAN+rVV10's least direct gap, at Γ, is allowed: its Kane energy 2|p|²/m is 8.8 eV, as a mean over polarisations (9.4 across c and 7.5 along c). That is summed over the 3 transitions within about 0.03 eV of the lowest.", "The polarisations' onsets lie close together: their spread, from where one reaches 1 per μm to where all do, is 0.07 eV.", "Up to 8 eV, the mean ε₂, smoothed, has a peak of 30 at 4.2 eV.", "Light of 589 nm lies above the direct gap, so the index there is the real part of a complex one, which we haven't tested and which can change fast with the wavelength. The mean index rises by 0.4798 from 656 to 486 nm, for an Abbe number of 6.6, which doesn't count, since the crystal absorbs at or near those wavelengths.", "Sunlight (AM1.5G) offers 45.6 mA/cm² above the band gap of 1.05 eV, of which a film 500 nm thick on a mirror, with no reflection at its front, absorbs 40.5. With only the radiative loss of a perfect absorber with that gap, a film's efficiency would be 28.3%.", "Spin–orbit coupling, which is left out, narrows the least direct gap by 0.23 eV, and may move the onsets by as much. The absorption at 589 nm could then be much stronger."]}, "run_times": {"this_property": ["HSE06 single point with band energies (4 atoms, 108 k-points, bands at 1 k-point): 16 s on 16 vCPUs (AMD EPYC).", "r²SCAN+rVV10 single point with independent-particle optics, 2 runs (4 atoms, 256 k-points): 10 s (1 k-point for the optics, 8 empty bands) and 2.8 min (22 empty bands) on 4 vCPUs (AMD EPYC).", "Together these used 16 vCPU-minutes."]}}